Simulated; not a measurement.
{"formula": "Na3Fe2Cl8", "space_group": "C2/m", "property": "phonon spectrum", "method": {"name": "harmonic phonons by finite displacements in r²SCAN+U+rVV10", "program": "Our DFT code for the forces and phonopy 4.13 for the dynamical matrices, with our own scripts for the force constants, their interpolation and the sums", "known_error": "In our tests of r²SCAN, 11 of 136 crystals with a measured structure had an imaginary mode, and in 7 crystals whose lowest mode was at 20i to 73i cm⁻¹, VASP's lay within 9 cm⁻¹ of it. Those tests had phonopy's usual interpolation, and not this one, which hasn't been tested against measurement. It's least sure for the softest sound waves, which it can make too stiff or too soft, above all in layers, chains or molecules."}, "notes": ["The force constants are from frozen waves at 6 distinct wavevectors, on a superlattice that is at least 13 Å across.", "The electrons are smeared by 0.15 eV, which weakens any anomaly that comes from the Fermi surface.", "The zone's boundary is listed only where a wave doubles the cell.", "r²SCAN can invent an imaginary mode in a magnetic metal: in our test it gave a stable ferromagnet (hcp Co) a large one, in two programs.", "The k-points can move a metal's low modes far: in our tests a denser mesh raised one by half in one metal, and made a large imaginary one real in another.", "A negative frequency is an imaginary one.", "Wavevectors q are in the reciprocal axes of the conventional cell.", "The remaining notes are on the crystal's structure and ground state.", "r²SCAN+U+rVV10 can choose the wrong magnetic order, or give one to a crystal that really has none."], "caution": "Some of these results are doubtful; see the notes after them.", "values": {"has_imaginary_modes": true, "most_imaginary_frequency_cm-1": -144, "most_imaginary_at": "Γ", "highest_frequency_cm-1": 368, "optical_frequencies_at_gamma_cm-1": [-144, 37, 56, 61, 61, 76, 76, 83, 90, 92, 98, 104, 106, 116, 119, 121, 132, 140, 140, 155, 170, 173, 175, 178, 185, 189, 197, 200, 202, 302, 303, 311, 338, 338, 340, 342], "frequencies_at_zone_boundary_cm-1": {"q = (1/2, 1/2, 1/2)": [-124, 18, 42, 50, 51, 62, 64, 69, 71, 74, 76, 81, 87, 90, 90, 101, 115, 116, 124, 130, 138, 139, 142, 151, 162, 179, 180, 181, 189, 190, 195, 204, 218, 300, 313, 340, 346, 348, 361], "q = (1, 0, 1/2)": [-95, -65, 48, 48, 52, 52, 54, 62, 71, 75, 82, 87, 95, 95, 98, 102, 112, 120, 123, 128, 134, 139, 145, 163, 167, 172, 184, 186, 188, 190, 192, 195, 203, 313, 316, 337, 338, 352, 356], "q = (1/2, 1/2, 0)": [-17, 38, 41, 43, 52, 53, 57, 66, 72, 83, 87, 92, 96, 100, 104, 110, 115, 116, 121, 125, 137, 143, 154, 159, 163, 178, 182, 185, 191, 191, 199, 203, 232, 311, 313, 338, 338, 342, 358], "q = (1, 0, 0)": [-6, 41, 46, 48, 60, 61, 64, 69, 77, 82, 82, 92, 93, 97, 100, 100, 101, 105, 114, 123, 128, 139, 149, 166, 177, 178, 179, 186, 186, 188, 194, 203, 222, 303, 332, 337, 340, 344, 350], "q = (0, 0, 1/2)": [18, 40, 47, 51, 54, 57, 57, 60, 69, 69, 88, 89, 89, 93, 102, 104, 110, 111, 115, 119, 128, 146, 159, 164, 168, 174, 179, 182, 186, 194, 202, 221, 247, 302, 311, 335, 340, 342, 368]}, "dispersion_cm-1": {"(ζ, 0, 0)": {"ζ = 0": [-144, 0, 0, 0, 37, 56, 61, 61, 76, 76, 83, 90, 92, 98, 104, 106, 116, 119, 121, 132, 140, 140, 155, 170, 173, 175, 178, 185, 189, 197, 200, 202, 302, 303, 311, 338, 338, 340, 342], "ζ = 1/2*": [-90, 28, 30, 49, 51, 58, 62, 69, 69, 81, 83, 91, 94, 100, 104, 106, 114, 117, 124, 126, 127, 141, 146, 164, 173, 177, 178, 184, 188, 194, 196, 201, 251, 306, 331, 334, 341, 342, 345], "ζ = 1": [-6, 41, 46, 48, 60, 61, 64, 69, 77, 82, 82, 92, 93, 97, 100, 100, 101, 105, 114, 123, 128, 139, 149, 166, 177, 178, 179, 186, 186, 188, 194, 203, 222, 303, 332, 337, 340, 344, 350]}, "(0, ζ, 0)": {"ζ = 0": [-144, 0, 0, 0, 37, 56, 61, 61, 76, 76, 83, 90, 92, 98, 104, 106, 116, 119, 121, 132, 140, 140, 155, 170, 173, 175, 178, 185, 189, 197, 200, 202, 302, 303, 311, 338, 338, 340, 342], "ζ = 1/2*": [-33, 36, 42, 48, 56, 58, 59, 68, 70, 73, 84, 86, 92, 105, 107, 111, 117, 121, 127, 131, 135, 135, 147, 162, 163, 176, 183, 186, 188, 194, 197, 197, 242, 299, 320, 338, 338, 342, 357], "ζ = 1": [-6, 41, 46, 48, 60, 61, 64, 69, 77, 82, 82, 92, 93, 97, 100, 100, 101, 105, 114, 123, 128, 139, 149, 166, 177, 178, 179, 186, 186, 188, 194, 203, 222, 303, 332, 337, 340, 344, 350]}, "(0, 0, ζ)": {"ζ = 0": [-144, 0, 0, 0, 37, 56, 61, 61, 76, 76, 83, 90, 92, 98, 104, 106, 116, 119, 121, 132, 140, 140, 155, 170, 173, 175, 178, 185, 189, 197, 200, 202, 302, 303, 311, 338, 338, 340, 342], "ζ = 1/4*": [-91, 25, 26, 45, 47, 56, 56, 64, 69, 79, 80, 86, 93, 93, 104, 105, 113, 119, 119, 125, 135, 147, 150, 169, 173, 173, 179, 180, 187, 195, 201, 205, 271, 304, 310, 336, 340, 341, 358], "ζ = 1/2": [18, 40, 47, 51, 54, 57, 57, 60, 69, 69, 88, 89, 89, 93, 102, 104, 110, 111, 115, 119, 128, 146, 159, 164, 168, 174, 179, 182, 186, 194, 202, 221, 247, 302, 311, 335, 340, 342, 368]}}, "density_of_states": {"bin_width_cm-1": 20, "percent_of_modes": [0, 3, 10, 10, 10, 10, 9, 5, 8, 11, 3, 1, 0, 0, 0, 4, 4, 6, 1], "percent_imaginary": 3.0}, "mean_frequency_cm-1": null, "zero_point_energy_meV_per_atom": null, "vibrational_entropy_J_per_K_mol_atoms": null, "isochoric_heat_capacity_J_per_K_mol_atoms": null}, "structure": {"cell": {"a": 12.895, "b": 7.86, "c": 6.77, "beta": 111.23}, "sites": [["Na", "2a", 0, 0, 0], ["Na", "4h", 0, 0.2671, 0.5], ["Fe", "4i", 0.3151, 0, 0.8701], ["Cl", "4i", 0.1234, 0, 0.7397], ["Cl", "4i", 0.3632, 0, 0.2256], ["Cl", "8j", 0.1272, 0.2635, 0.2482]], "relaxed_in": "r²SCAN+U+rVV10 (U = 2.5 eV on Fe)", "starting_structure": "a calculated one from the Alexandria database"}, "ground_state": {"method": "r²SCAN+U+rVV10", "program": "our DFT code", "energy_above_hull_meV_per_atom": 54, "magnetic_order": "ferromagnetic", "kind_of_order_is_decided_in_this_method": false}, "notes_on_the_results": {"notes": ["Those differ slightly, which adds to the error of any difference between the runs, and can by itself fail a check.", "For the interpolation, each force constant is shared among its pair's periodic images, with weights that fall as the seventh power of their distance, and the shares are then adjusted to meet Born and Huang's conditions of rotational invariance and zero stress. That leaves the modes at the superlattice's own wavevectors as they were calculated.", "The imaginary modes weren't calculated again with more k-points, although too few can make one where the bands are steep.", "There are imaginary modes at 5 of the 6 wavevectors that were calculated. The lowest calculated mode is 144i cm⁻¹ at Γ. It has 77% of its kinetic energy on Cl and 22% on Na. Na moves furthest. So the crystal, as calculated, would distort at 0 K, unless zero-point motion prevents it. Heat can make such a structure stable, which harmonic phonons can't show.", "The sums over the modes don't count as values, since they need every mode to be real. With every imaginary mode, which is 3.0% of all, taken as a real one of the same size, the sums over the zone give a mean frequency of 152 cm⁻¹, a zero-point energy of 28.3 meV per atom, and at 298 K an entropy of 38.2 and a heat capacity of 23.5 J/(K·mol of atoms).", "It's calculated as a metal, without LO–TO splitting, so if the real crystal has a gap, the top of each band of modes may be too low.", "The forces are those of its calculated ferromagnetic order at 0 K.", "The dispersion's lines are in the reciprocal axes of the conventional cell, and run from Γ up to the wave that doubles the primitive cell. A point with * is interpolated, which is least sure for the lowest branches, and can make a real mode imaginary, or an imaginary one real.", "The remaining notes are on the crystal's structure and ground state.", "The magnetic order is undecided, since the lowest states are too close to rank with confidence.", "The crystal comes out as a metal with its U, which suits insulators: a U favours moments, and an order of charges or orbitals that would open a gap can be missed."]}, "run_times": {"this_property": ["Our DFT code, r²SCAN+U+rVV10 single point, 4 runs (spin-polarised): from 14 s (13 atoms, 192 k-points) to 4.9 min (26 atoms, 96 k-points) on 16 vCPUs, summing to 12 min.", "Our DFT code, r²SCAN+U+rVV10 single point, 88 runs (spin-polarised): from 3.2 min (13 atoms, 192 k-points) to 70 min (26 atoms, 96 k-points) on 16 vCPUs, summing to 32 h.", "Our DFT code, r²SCAN+U+rVV10 single point, 14 runs (26 atoms, 96 k-points, spin-polarised): 13 to 32 min each on 32 vCPUs (Intel Xeon), summing to 5.3 h.", "Our DFT code, r²SCAN+U+rVV10 single point, with its SCF unconverged, 11 runs (26 atoms, 96 k-points, spin-polarised): 16 to 70 min each on 16 vCPUs, summing to 7.2 h.", "phonopy, phonon spectrum and thermal properties from given force constants (13 atoms): 2 s on 4 vCPUs (AMD EPYC).", "phonopy, phonon spectrum and thermal properties from given force constants (13 atoms): 2 s on 1 vCPU (Intel Xeon).", "phonopy, phonon density of states from given force constants (13 atoms): 1 s on 1 vCPU (Intel Xeon).", "phonopy, phonon dispersion from given force constants (13 atoms): 1 s on 1 vCPU (Intel Xeon).", "Together these used 808 vCPU-hours."]}}